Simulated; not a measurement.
{"property": "capture of carriers at a defect's level", "host": "crystalline InGaZnO₄, with Ga and Zn ordered in rows", "formula": "InGaZnO4", "space_group": "P2/m", "defect": "N on a site of O next to an interstitial F", "symbol": "N_O–F_i", "level": "(+2/+1)", "lies_on": "site 1 of O's 4 kinds (2 Ga and 2 Zn at a mean 1.99 Å in the crystal)", "method": "Every value is calculated by DFT, and not measured, in our plane-wave PAW DFT code. Each is under its method's name: the screened hybrid HSE06; DD-r²SCAN, which is r²SCAN with a share of 1/ε∞ = 0.247 of unscreened exact exchange; the middle-range hybrid HISS; or plain r²SCAN, whose gap is too narrow. The cell has 168 sites, on r²SCAN's lattice, with one mean-value k-point and smooth cutoffs centred on 510 eV (HSE06 and HISS) and 570 eV (DD-r²SCAN and r²SCAN). Each charge's start came from a search of many sites, shapes and spins in r²SCAN and HSE06, on an earlier build. HSE06 relaxed those starts. To find two states that a downhill path joins, one charge's structure is then given the other charge and relaxed. Each method relaxed both states at those spins, and followed each along the line through the minima, with closed shells kept unpolarised. Lower electronic states were searched for at both minima's structures, and not at the other points. The points take a looser SCF tolerance than the default, which moved a test's energy by under 0.2 meV. Where the carrier leaves its orbital on the defect, the difference of the two curves is extended as a straight line. Levels have Kumagai and Oba's correction (Phys. Rev. B 89, 195205), and count from that method's own band edges. The ions beyond the cell are added, as a second vibration that a point charge displaces, to the relaxation energies, Huang–Rhys factors, light, barriers and cross-sections. Cross-sections follow Alkauskas, Yan and Van de Walle (Phys. Rev. B 90, 075202), on each method's anharmonic curves. All take HSE06's electron–phonon coupling with the bands within 26 meV of the edge, uncorrected for the cell's charge, and a point charge's Sommerfeld factor at HSE06's harmonic mean mass. That analysis is by our own code. There is no spin–orbit coupling, dispersion term, vibrational entropy or narrowing of the gap by vibrations.", "lab_check": {"result": "This kind missed most of the marks that were set before it was compared with measurements. Only its levels passed. The figures are HSE06's, mostly for Si, Ge and GaN, and no gate oxide or silicon nitride was checked.", "levels": "Passed in HSE06 and DD-r²SCAN, and missed in the other two. 55 of 57 were found, and missed by 0.13 eV on average (10% of the gap), and by up to 0.67. DD-r²SCAN's missed by 0.13, HISS's by 0.18 and r²SCAN's by 0.28. Differences within a host missed by 0.14 eV, which is 90% of their mean size, though those over 0.2 eV had the right sign in 93% of pairs. The only three in oxides (Ga₂O₃ and ZnO) were all about 0.4 eV too shallow (34 to 71% of their depth). HSE06's gaps of GaN and AlN are 8% too narrow, and the other hybrids' 5 to 16% too wide. Oxides' gaps may be further off.", "relaxation_energies": "Missed. 20 were too large by 0.17 eV on average (53% of the measured mean), as an offset and not a factor, and the other hybrids' were larger still. In GaN about 0.07 eV of that comes from how the measured ones are defined. Changes within a host were good to 28%, and those over 0.1 eV had the right sign in 96% of pairs. Ten phonon energies were 37% too low, largely as they leave out the ions beyond the cell.", "light": "Missed. All 16 energies were too low, by 0.45 eV on average (17%; DD-r²SCAN's missed by 12% and HISS's by 11%) and by up to 1.3 in ZnO, though changes over 0.2 eV within a host all had the right sign. Ten widths in GaN were within 11% on average, but their order was unreliable.", "cross_sections": "Missed badly. 30 of 44 got a value. The 16 that release under three times their relaxation energy were off by a median factor of 10, and by up to 10⁵. The other 14 were off by a median factor of about 6,000, and by up to 10¹⁰ or more, nearly all too low, as were all 7 at attractive centres.", "barriers": "Missed. The cross-sections' own had a value for only 11, which missed by 0.02 eV on average, or as much as their size. Of the 16 classical barriers on the curves, 8 were under 0.1 eV, and the rest were 0.12 to 2.3 eV. So a high barrier or a small cross-section here doesn't show that the real capture is slow."}, "known_error": "A random sample, of 69 levels of 25 defects, was repeated in HSE06 in a cell about twice as large, at one k-point. In gaps over 2 eV the levels moved by 0.3% of the gap on average, the relaxation energies by 1.5% of their mean and the barriers by 5% of theirs. In narrower gaps those were 1.3%, 7% and 27%, the last mostly in a few cases. Cross-sections typically moved under twofold, but at worst by over 10⁵ (in Ge). By the later, fuller set of those repeats, about one in nine distances between the minima, and one in seven Huang–Rhys factors, moved by 10% or more. Searching 26 crossings in all coordinates changed their barriers by about 20% of their mean, and lowered 5 by over 0.1 eV. In a small cell, VASP's HSE06 repeated 172 sums of the two relaxation energies to 0.3% of their mean in the wider gaps, and to 0.5% in the narrower. In one more it ended in another electronic state, and was 55% higher. A barrier that rests on an extended curve is rough. Searching 61 defects again, with three times the random moves, found a lower state at 7 of their 183 stable charges (4%).", "definitions": "Q is the mass-weighted distance along the straight line from the higher charge's minimum (x = 0) to the lower's (x = 1). A charge's relaxation energy is its energy at the other's structure above its own minimum. Its phonon energy is from the cell's curvature along Q about that minimum, and its Huang–Rhys factor counts the phonons in its relaxation. A barrier on the curves is the least classical energy at which the two states meet, with the carrier at its band's edge. Tunnelling or a crossing off the line can make a real activation energy far lower, and a repulsive centre's field adds to it. Marcus's is (released − λ)²/4λ, for the mean relaxation energy λ, where the two are within twofold. A capture is inverted if it releases more than the final charge's relaxation energy. Light's energies are vertical ones, between the level and that band's edge. They're given where they lie in the gap and both charges keep the carrier on the defect, and don't show that it glows. A width is at half height, for a Gaussian. It takes one vibration along the line for all those in the cell, and so is narrower than they would give wherever soft and stiff ones both take part. A cross-section is for direct capture by many phonons alone, into one final structure, and is the coefficient over √(3kT/m), with the density-of-states mass. It leaves out capture through excited or hydrogen-like states, other vibrations, Auger capture and light, so a real one can be far larger. The carrier is taken to be in its band, though many oxides trap holes by themselves. A host's atom between the sites, with an empty site beside it, has sometimes just swung aside by about 1 Å, with its bonds whole. A small v is a vacancy.", "notes_with_values_in_HSE06_unless_they_name_another_method": ["Some of these results are doubtful; see the notes after them."], "band_gap_eV": {"HSE06": 3.02, "DD-r²SCAN": 4.08, "HISS": 4.04, "r²SCAN": 1.79}, "level_above_valence_band_eV": {"HSE06": 1.46, "DD-r²SCAN": 1.86, "HISS": 1.95, "r²SCAN": 0.46}, "distance_between_the_minima_u½Å": {"HSE06": 12.06, "DD-r²SCAN": 11.87, "HISS": 11.6, "r²SCAN": 12.25}, "longest_move_of_an_atom_Å": {"HSE06": 1.69, "DD-r²SCAN": 1.68, "HISS": 1.65, "r²SCAN": 1.68}, "part_of_each_relaxation_energy_from_ions_beyond_the_cell_eV": 0.26, "states": [{"charge": 2, "net_spin_μB": 0, "structure_in_HSE06": "One N lies 0.58 Å from a 4-fold site of O, with 1 O at 1.21 Å, 1 Ga at 1.96 Å and 1 Zn at 2.04 Å. One F lies 0.30 Å from a 4-fold site of O, with 1 Ga at 1.92 Å and 2 Zn at 2.20 to 2.22 Å. Those two atoms are 2.71 Å apart. Of the host's other atoms, these have drawn apart: Ga–O from 1.87 to 2.47 Å and O–Zn from 1.98 to 2.84 Å.", "relaxation_energy_eV": {"HSE06": 2.18, "DD-r²SCAN": 2.28, "HISS": 2.49, "r²SCAN": 1.42}, "phonon_energy_meV": {"HSE06": 64, "DD-r²SCAN": 66, "HISS": 68, "r²SCAN": 60}, "Huang_Rhys_factor": {"HSE06": 34.0, "DD-r²SCAN": 34.0, "HISS": 36.0, "r²SCAN": 23.0}}, {"charge": 1, "net_spin_μB": 1, "structure_in_HSE06": "One O lies between the sites, with 1 N at 1.34 Å and 2 Ga at 1.85 to 2.25 Å. One N lies on a 4-fold site of O, with 1 O at 1.34 Å, 1 Ga at 1.94 Å and 2 Zn at 2.14 Å. One F lies between the sites, with 2 Zn at 1.89 Å and 1 O at 2.46 Å. A 4-fold site of O is empty, 1.19 Å from the O, 2.43 Å from the N and 1.32 Å from the F.", "relaxation_energy_eV": {"HSE06": 1.41, "DD-r²SCAN": 1.52, "HISS": 1.53, "r²SCAN": 1.23}, "phonon_energy_meV": {"HSE06": 47, "DD-r²SCAN": 48, "HISS": 51, "r²SCAN": 41}, "Huang_Rhys_factor": {"HSE06": 28.0, "DD-r²SCAN": 30.0, "HISS": 28.0, "r²SCAN": 27.0}}], "electron_capture": {"reaction": "N_O–F_i(+2) + e⁻ → N_O–F_i(+1)", "centre": "attractive", "energy_released_eV": {"HSE06": 1.56, "DD-r²SCAN": 2.23, "HISS": 2.09, "r²SCAN": 1.33}, "barrier_on_the_curves_eV": {"HSE06": "not found, as too few points count", "DD-r²SCAN": "not found, as the level stops moving", "HISS": "not found, as too few points count", "r²SCAN": 0.01}, "Marcus's_barrier_eV": {"HSE06": 0.01, "DD-r²SCAN": 0.01, "HISS": 0.0, "r²SCAN": 0.0}, "emitted_light_eV": {"HSE06": 0.14, "DD-r²SCAN": 0.71, "HISS": 0.56, "r²SCAN": 0.1}, "doubts_on_the_cross_section": "The coupling is that of one of several orbitals of nearly the same energy, so the carrier's own may differ. An attractive centre often captures much faster through its hydrogen-like states. A value over 1.7e-13 cm² passes what s-wave scattering allows at 300 K, so it only shows that the capture is very fast.", "direct_multiphonon_cross_section_at_300_K_cm²": {"r²SCAN": 2.2e-13}, "in_HSE06": {"coupling_eV_per_u½Å": 0.0071, "coupling_taken_at": "N_O–F_i(+1)", "Sommerfeld_factor_at_300_K": 14.0}}, "hole_capture": {"reaction": "N_O–F_i(+1) + h⁺ → N_O–F_i(+2)", "centre": "repulsive", "energy_released_eV": {"HSE06": 1.46, "DD-r²SCAN": 1.86, "HISS": 1.95, "r²SCAN": 0.46}, "barrier_on_the_curves_eV": {"DD-r²SCAN": 0.08}, "Marcus's_barrier_eV": {"HSE06": 0.02, "DD-r²SCAN": 0.0, "HISS": 0.0, "r²SCAN": 0.14}, "absorbed_light_that_frees_the_carrier_eV": {"HSE06": 2.88, "DD-r²SCAN": 3.38, "HISS": 3.48, "r²SCAN": 1.69}, "doubts_on_the_cross_section": "In HSE06, DD-r²SCAN, HISS and r²SCAN the curves cross close to the minimum at which the coupling was taken, where a coupling that is linear in the move vanishes, so the cross-section may be off tenfold or more, mostly by being too small. The coupling is that of one of several orbitals of nearly the same energy, so the carrier's own may differ.", "direct_multiphonon_cross_section_at_300_K_cm²": {"HSE06": 1.7e-21, "DD-r²SCAN": 4.8e-19, "HISS": 2.2e-19, "r²SCAN": "under 1e-24"}, "its_range_among_the_hybrids_in_decades": 2.5, "in_HSE06": {"coupling_eV_per_u½Å": 0.12, "coupling_taken_at": "N_O–F_i(+1)", "Sommerfeld_factor_at_300_K": 0.00055, "coefficient_at_300_K_cm³_per_s": 1.4e-14, "cross_section_cm²": {"150 K": "under 1e-24", "450 K": 7.3e-20}, "its_activation_energy_near_300_K_eV": 0.28}}, "agreement_between_methods": {"the_level_lies": {"in the gap's lower half": "HSE06, DD-r²SCAN, HISS and r²SCAN"}, "the_electron's_capture_is": {"inverted": "HSE06, DD-r²SCAN, HISS and r²SCAN"}, "the_hole's_capture_is": {"not inverted": "HSE06, DD-r²SCAN, HISS and r²SCAN"}, "range_of_λ_among_the_hybrids_as_percent_of_its_mean": 11}, "atoms_in_HSE06": {"orbital_that_takes_the_carrier": "By Löwdin's projections at x = 0.7 and one k-point, which can make like atoms differ, it has 48% on N1 (mostly p) and 33% on O1 (mostly p), and 1% on the half of the atoms that is furthest from the defect.", "bonds_and_near_distances_that_change_most_Å_from_+2_to_+1": ["Ga1–F1 1.917 → 3.652", "O1–Zn4 1.979 → 2.952", "Zn4–N1 3.015 → 2.143", "Ga1–O1 2.723 → 1.852", "Zn4–O5 2.730 → 2.339", "Zn3–F1 2.224 → 1.893"], "columns": "atom | place at x = 0, in Å from the defect's middle | move to x = 1, in Å | moments at x = 0 and 1, in μB | Bader charges likewise", "nearest_atoms": ["N1 | -0.65 -0.17 -1.18 | 0.14 -0.35 0.26 | 0.00 0.47 | -0.12 -0.59", "F1 | 0.65 0.17 1.18 | 1.32 0.74 -0.03 | 0.00 0.00 | -0.81 -0.80", "O1 | -0.35 -1.32 -0.96 | 0.33 1.06 1.27 | 0.00 0.33 | -0.59 -0.74", "Ga1 | -0.94 -0.80 1.64 | -0.22 -0.12 -0.04 | 0.00 0.01 | 1.99 1.95", "Ga2 | 1.15 0.57 -1.49 | -0.06 -0.17 -0.04 | 0.00 0.02 | 1.92 1.95", "Zn1 | -2.60 0.36 -1.39 | 0.13 -0.15 0.10 | 0.00 0.05 | 1.33 1.33", "Zn2 | 2.65 -0.71 1.38 | 0.13 -0.07 0.05 | 0.00 0.00 | 1.38 1.39", "Zn3 | 0.91 2.37 1.39 | 0.01 0.09 0.03 | 0.00 0.00 | 1.37 1.39", "O2 | 0.92 0.33 -3.29 | 0.02 -0.02 -0.07 | 0.00 0.00 | -1.32 -1.33", "O3 | -2.31 0.25 1.03 | -0.20 -0.03 0.03 | 0.00 0.01 | -1.32 -1.33", "O4 | -0.80 -0.69 3.43 | 0.01 0.00 -0.09 | 0.00 0.00 | -1.33 -1.33", "Zn4 | -0.85 -3.16 -1.51 | 0.00 0.55 0.23 | 0.00 0.05 | 1.35 1.33", "O5 | -0.76 -2.55 1.15 | -0.10 -0.11 -0.09 | 0.00 0.01 | -1.31 -1.32"]}, "curves_in_HSE06": {"columns": "x | Q in u½Å | the cell's energy in eV above its own minimum, of N_O–F_i(+2) | of N_O–F_i(+1). Brackets mark a point that the curve leaves out, as one charge's electrons are changing their state there or before it, and a dash one that wasn't obtained.", "points": ["-0.19 | -2.29 | 2.625 | (2.761)", "-0.14 | -1.70 | 1.409 | (1.769)", "-0.09 | -1.11 | 0.598 | (1.213)", "-0.04 | -0.53 | 0.136 | (1.027)", "0.00 | 0.00 | 0.000 | (1.152)", "0.10 | 1.21 | 0.729 | (2.386)", "0.20 | 2.41 | 2.842 | (4.516)", "0.30 | 3.62 | 5.688 | (7.302)", "0.40 | 4.82 | 7.759 | (9.345)", "0.50 | 6.03 | 7.792 | (9.414)", "0.60 | 7.23 | 6.047 | (7.472)", "0.70 | 8.44 | 3.809 | 4.465", "0.80 | 9.65 | 2.229 | 1.903", "0.90 | 10.85 | 1.675 | 0.428", "1.00 | 12.06 | 1.924 | 0.000", "1.06 | 12.73 | 2.271 | 0.106", "1.13 | 13.67 | (2.912) | 0.556", "1.22 | 14.73 | (3.775) | 1.355", "1.32 | 15.93 | (4.969) | 2.576"]}, "host_crystal": {"primitive_cell_Å": ["6.6346 0.0248 0.0275", "-1.6479 2.8543 0.0000", "1.6985 0.9806 8.6074"], "supercell_matrix": [[-2, -3, 1], [0, 3, -1], [-1, -3, -1]], "nearest_image_Å": 13.2, "means_over_directions_in_r²SCAN": {"optical_permittivity": 4.05, "static_permittivity": 11.9, "mean_longitudinal_optical_phonon_meV": 70}, "masses_of_one_band_and_valley_in_HSE06": {"electron": {"density_of_states": 0.25, "harmonic_mean": 0.25}, "hole": {"density_of_states": 2.1, "harmonic_mean": 1.7}}}, "notes_on_the_results": {"notes_with_values_in_HSE06_unless_they_name_another_method": ["The search for starts, in HSE06 or r²SCAN, met a state well under its own lowest N_O–F_i(+2), at this charge or another, in which the host had rearranged further or another defect had formed. That state wasn't taken as a start.", "At its own structure N_O–F_i(+2) has a lower electronic state than the one whose values are given: by 0.12 eV in HSE06 (net spin 0 μB), 0.28 eV in DD-r²SCAN (net spin 2 μB), 0.15 eV in HISS (net spin 0 μB) and 0.15 eV in r²SCAN (net spin 2 μB).", "At the other charge's structure N_O–F_i(+2) has a lower electronic state than the one whose values are given: by 0.24 eV in HSE06 (net spin 2 μB), 0.43 eV in DD-r²SCAN (net spin 2 μB), 0.41 eV in HISS (net spin 2 μB) and 0.24 eV in r²SCAN (net spin 2 μB).", "In N_O–F_i(+2) an atom has taken another's site.", "The search for starts, in HSE06 or r²SCAN, met a state well under its own lowest N_O–F_i(+1), at this charge or another, in which the host had rearranged further or another defect had formed. That state wasn't taken as a start.", "When the search's N_O–F_i(+2), which is 1.40 eV above the lowest, was given an electron, a carrier stayed spread over the cell as it relaxed.", "In HSE06 and HISS the carrier changes its orbital on the defect between the minima. The curves keep to one orbital, so barriers beyond that change are less sure.", "In HSE06, DD-r²SCAN, HISS and r²SCAN a curve has a hump between the minima, so the straight line is a poor path, and its barriers, phonon energies and cross-sections may be far off.", "In DD-r²SCAN the level stops moving along the line before it reaches the conduction band. An excited state, which an extended curve may follow, or other motions could still take it there, so this doesn't show that electrons are captured slowly."]}, "run_times": ["HSE06 relaxation and search for lower electronic states in our DFT code, 4 runs (169 atoms): 26 to 231 s each on one H100.", "HSE06 in our DFT code: both charges' relaxations, the points of both curves, and the searches for lower electronic states (169 atoms): 570 s on one H100.", "HSE06 relaxation of the perfect supercell, and band edges in the primitive cell, in our DFT code (168 atoms): 20 s on one H200.", "HSE06 electron–phonon couplings with the band edges in our DFT code (169 atoms): 109 s on one H100.", "DD-r²SCAN in our DFT code: both charges' relaxations, the points of both curves, and the searches for lower electronic states (169 atoms): 594 s on one H100.", "DD-r²SCAN relaxation of the perfect supercell, and band edges in the primitive cell, in our DFT code (168 atoms): 20 s on one H200.", "HISS in our DFT code: both charges' relaxations, the points of both curves, and the searches for lower electronic states (169 atoms): 769 s on one H100.", "HISS relaxation of the perfect supercell, and band edges in the primitive cell, in our DFT code (168 atoms): 41 s on one H200.", "r²SCAN in our DFT code: both charges' relaxations, the points of both curves, and the searches for lower electronic states (169 atoms): 2,431 s on 32 vCPUs (AMD EPYC 9755).", "r²SCAN relaxation of the perfect supercell, and band edges in the primitive cell, in our DFT code (168 atoms): 36 s on 32 vCPUs (AMD EPYC)."]}